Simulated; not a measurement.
{"formula": "SmP5O14", "space_group": "P2_1/c", "property": "orbital make-up of the electronic states", "method": {"name": "r²SCAN, with Löwdin's projections of the states", "program": "our DFT code", "known_error": "In our tests on 61 crystals, our DFT code and VASP agreed within 0.05 eV on a centre and 1 point on a share nine times in ten, but another choice of orbitals often changes a share by 10 to 60% of itself, and typically moves a centre by 0.1 eV, or by 0.3 for an early metal's d and 0.7 for a metal's p."}, "notes": ["Our DFT code projects the states on free atoms' orbitals, made orthogonal by Löwdin's method, and our own script averages over energy, so counts and shares are approximate.", "A shell's centre is the mean energy of the middle 80% of its filled states, over all its element's atoms, and its marks are the means around their 10% and 90% points. Its count includes its share of the bonds, so a formally empty shell has one too.", "Energies are from the valence-band top, and states are counted down to −12 eV. A shell may have gaps between its marks, so its centre is a mean and needn't be a level. Weight in a distant band can pull a mark far out, and the centre too.", "The shares of the highest filled and the lowest empty state are means over any states that are degenerate with them. Those within 0.3 eV can differ, since a flatter band nearby can outweigh that state.", "The d shell of Sm is wide enough to take in part of the neighbours' states, so its weight in the filled states can be too high.", "The remaining notes are on the crystal's structure and ground state.", "Sm is calculated as trivalent, with its 4f electrons held in the core, so their moment and levels are left out. Its PAW file is pslibrary's, regenerated with an added f projector that was set by agreement with VASP.", "Sm's empty 4f level may really lie below the conduction band, and narrow the gap.", "The gap in r²SCAN is usually too narrow, unless a real 4f level lies inside it."], "caution": "Some of these results are doubtful; see the notes after them.", "values": {"filled_shells": {"Sm 5d": {"electrons_per_atom": 1.1, "centre_eV": -3.69, "lower_mark_eV": -5.7, "upper_mark_eV": -1.3}, "P 3p": {"electrons_per_atom": 1.1, "centre_eV": -5.93, "lower_mark_eV": -10.2, "upper_mark_eV": -1.8}, "O 2p": {"electrons_per_atom": 4.9, "centre_eV": -3.02, "lower_mark_eV": -7.5, "upper_mark_eV": -0.5}}, "shares_within_0.3_eV_of_the_valence_band_top_percent": {"O 2p": 97, "P 3p": 1, "the rest": 2}, "shares_within_0.3_eV_of_the_conduction_band_bottom_percent": {"O 2p": 7, "Sm 5d": 6, "P 3p": 2, "the rest": 85}, "shares_of_the_highest_filled_state_percent": {"O 2p": 97, "P 3p": 1, "the rest": 2}, "shares_of_the_lowest_empty_state_percent": {"O 2p": 6, "Sm 5d": 2, "P 3p": 1, "the rest": 91}}, "structure": {"cell": {"a": 8.766, "b": 8.963, "c": 12.983, "beta": 90.64}, "sites": [["Sm", "4e", 0.2227, 0.1908, 0.0015], ["P", "4e", 0.0099, 0.5071, 0.7029], ["P", "4e", 0.1848, 0.745, 0.5], ["P", "4e", 0.2524, 0.5471, 0.1652], ["P", "4e", 0.2752, 0.5517, 0.8362], ["P", "4e", 0.492, 0.003, 0.8272], ["O", "4e", 0.0313, 0.6864, 0.9933], ["O", "4e", 0.0845, 0.119, 0.8515], ["O", "4e", 0.0883, 0.116, 0.1498], ["O", "4e", 0.0875, 0.5687, 0.2067], ["O", "4e", 0.1319, 0.6006, 0.7708], ["O", "4e", 0.2092, 0.5823, 0.4987], ["O", "4e", 0.2668, 0.0962, 0.3837], ["O", "4e", 0.2796, 0.0921, 0.609], ["O", "4e", 0.2752, 0.6932, 0.101], ["O", "4e", 0.295, 0.6851, 0.9128], ["O", "4e", 0.3606, 0.5794, 0.2588], ["O", "4e", 0.4139, 0.5818, 0.7647], ["O", "4e", 0.4164, 0.1158, 0.1237], ["O", "4e", 0.4223, 0.1242, 0.8876]], "relaxed_in": "r²SCAN", "starting_structure": "a calculated one from the Materials Project"}, "ground_state": {"method": "r²SCAN", "program": "our DFT code", "energy_above_hull_meV_per_atom": 0, "magnetic_order_without_4f_moments": "none"}, "notes_on_the_results": {"notes": ["What a shell has below the lowest energy that is counted, as in the 2s bands of N, O and F, is left out, so its count can be short. That limit may run through a band here, so the marks and centres of P 3p may depend on it.", "The rest of the states lies in shells that aren't named, such as most elements' outer s, or in no orbital, as between the atoms. At the conduction-band bottom it is so large that the named shells are a poor description. Most metals' empty p shells aren't projected on, so their neighbours' counts and shares take in part of that weight.", "The remaining notes are on the crystal's structure and ground state.", "Learned potentials relaxed some other structures of this formula and put them higher, and DFT didn't calculate them, so one may still be lower."]}, "run_times": {"this_property": ["Our DFT code, r²SCAN single point with density of states (80 atoms, 3×3×3 k-mesh, 245-point k-mesh for the density of states): 6.0 min on 16 vCPUs (AMD EPYC)."]}}